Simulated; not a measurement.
{"reaction": "MoO(OtBu)4 → MoO(OtBu)3 + OtBu", "what": "Loss of OtBu from tetrakis(tert-butoxo)oxomolybdenum as a radical, in the gas", "ligands": {"OtBu": "tert-butoxo"}, "about": "Each species is calculated as one uncharged molecule in vacuum, in its lowest form found, whatever its form in a real solid, liquid or vapour. Molecules are chosen to fill series, and some have never been made.", "series": ["Loss of X from Mo(O)X4 as a radical, in the gas"], "method": {"program": "The DFT code, in Gaussian basis sets, with all electrons and scalar relativity (X2C).", "structures": "Shapes, conformers and spins were searched with the learned potential OrbMol-v2. The lowest few of each spin were then relaxed in PBE0-D3(BJ), which also gave the harmonic vibrations. That used x2c-TZVPPall on C and H, and the energies' basis on other atoms.", "energies": "Single points on those structures, each with a search for lower electronic states, in x2c-TZVPPall (quadruple zeta from K on) with added diffuse functions, and with no counterpoise correction. Open shells are unrestricted, and so is a singlet where that lowers it. Each species has the spin that is lowest in ωB97M-V, which is the main method. ωB97M(2) is a double hybrid. Its second-order term can fail badly for a partly filled d shell, above all in the first row.", "thermal_terms": "An ideal gas at 1 bar, of rigid rotors with PBE0-D3(BJ)'s unscaled harmonic vibrations. The entropy of modes under about 100 cm⁻¹ is damped by Grimme's formula. Only one conformer counts, so entropies and free energies of floppy molecules are rough. All the methods share these terms, and the spin–orbit shift.", "charges_and_bond_orders": "Intrinsic charges and spin populations come from the DFT code's own form of intrinsic atomic orbitals, and bond orders are Wiberg–Mayer indices in similar orbitals.", "spin_orbit_coupling": "Its shift is that of self-consistent two-component PBE0, in a triple-zeta basis with spin–orbit core potentials on heavy atoms. A light degenerate radical has its first-order lowering instead, and a free F, Cl or Br atom has its hydride's shift plus that lowering (an atom's from the DFT code's built-in PBE atom)."}, "check_against_measurements": "This reaction counts as unchecked, as the check had too few cases like it. On 30 measured transition metals' bond enthalpies (nearly all to F, Cl or methyl, and none of them to Zr or Hf), ωB97M-V is off by a mean of 18 kJ/mol (4.8%), and passes the marks that were set beforehand.", "check_of_the_search": "Of 139 random reactions that were searched again, with 2.5 times the effort and other random starts, 0 of 263 species and 2 of 32 saddles came out over 4 kJ/mol lower. The largest fall in a barrier was 41 kJ/mol (13%). The reaction enthalpies moved by a mean of 0.1 kJ/mol (0.04%). That leaves out 1 whose repeat hadn't ended.", "products_less_reactants": {"enthalpy_at_298_K_kJ_per_mol": {"ωB97M-V": 233.4, "PBE0-D3(BJ)": 230.7, "r²SCAN-D4": 254.6, "ωB97M(2)": 262.1}, "agreement": "The 4 values agree on its sign. They span 31 kJ/mol, or 13% of ωB97M-V's.", "its_parts_kJ_per_mol": {"ωB97M-V electronic energy": 243.6, "spin–orbit shift": -1.0, "PBE0-D3(BJ) zero-point energy": -11.1, "heating to 298 K": 1.8}, "PBE0-D3(BJ)_entropy_at_298_K_J_per_mol_K": 223, "ωB97M-V_Gibbs_energy_at_1_bar_kJ_per_mol": {"298 K": 167, "500 K": 121, "700 K": 76}, "D3(BJ)_dispersion's_part_of_PBE0's_value_kJ_per_mol": 32.7}, "the_broken_bond_in_PBE0-D3(BJ)": {"ligand": "OtBu", "distances_Å": {"Mo–O": 1.888}, "bond_order": 0.83, "relaxed_force_constant_N_per_m": 299, "ligand's_intrinsic_charge_e": -0.34, "ligand's_Bader_charge_e": -0.51, "electronic_energy_to_part_the_unrelaxed_fragments_kJ_per_mol": 375, "their_relaxation_afterwards_kJ_per_mol": {"the rest": -128, "the ligand": -5}}, "ceilings_on_the_rate": {"method": "A rough ceiling, as no path was searched: the equilibrium constant, times the rate at which the two products would rejoin if every collision of hard spheres 5 Å across did so, and at most kT/h. A barrier to rejoining, a change of spin or the need to line up makes the real rate lower, perhaps by powers of ten. It's the forward rate alone, in the high-pressure limit, so a small molecule at a reactor's pressure can be far slower, and a surface far faster. The rates aren't checked against measurements, and an error of 10 kJ/mol changes one 8-fold at 300 °C. The methods share their entropies, whose error can be tenfold too, and isn't in the spread.", "200 °C": {"log10_of_the_rate_per_s": {"ωB97M-V": -4.3, "PBE0-D3(BJ)": -4.0, "r²SCAN-D4": -6.7, "ωB97M(2)": -7.5}, "spread_across_methods_in_powers_of_ten": 3.5, "in_ωB97M-V": {"set_by": "the products' parting", "ΔH_kJ_per_mol": 231, "log10_of_the_prefactor_of_exp(−ΔH/RT)_per_s": 21.2}}, "300 °C": {"log10_of_the_rate_per_s": {"ωB97M-V": 0.1, "PBE0-D3(BJ)": 0.4, "r²SCAN-D4": -1.8, "ωB97M(2)": -2.5}, "spread_across_methods_in_powers_of_ten": 2.9, "in_ωB97M-V": {"set_by": "the products' parting", "ΔH_kJ_per_mol": 230, "log10_of_the_prefactor_of_exp(−ΔH/RT)_per_s": 21.1}}, "400 °C": {"log10_of_the_rate_per_s": {"ωB97M-V": 3.3, "PBE0-D3(BJ)": 3.5, "r²SCAN-D4": 1.6, "ωB97M(2)": 1.1}, "spread_across_methods_in_powers_of_ten": 2.4, "in_ωB97M-V": {"set_by": "the products' parting", "ΔH_kJ_per_mol": 229, "log10_of_the_prefactor_of_exp(−ΔH/RT)_per_s": 21.0}}}, "species": [{"species": "MoO(OtBu)4", "name": "tetrakis(tert-butoxo)oxomolybdenum", "formula": "C16H36MoO5", "spin": "singlet", "starts_relaxed": {"by the learned potential": 56, "by DFT, until clearly higher": 3}, "in_PBE0-D3(BJ)": {"bonds_to_the_centre": [{"ligand": "O", "count": 1, "distances_Å": {"Mo–O": 1.665}, "bond_order": 1.86, "relaxed_force_constant_N_per_m": 843, "ligand's_intrinsic_charge_e": -0.52}, {"ligand": "OtBu", "count": 4, "distances_Å": {"Mo–O": 1.888}, "bond_order": 0.83, "relaxed_force_constant_N_per_m": 299, "ligand's_intrinsic_charge_e": -0.34}], "angles_degrees": {"O–Mo–O": [86, 104, 105, 149, 151]}, "centre's_charge_e": {"intrinsic": 1.88, "Bader": 2.85}, "dipole_moment_D": 0.42, "highest_filled_level_eV": -7.3, "orbital_gap_eV": 4.7, "zero_point_energy_kJ_per_mol": 1330.8, "entropy_at_298_K_J_per_mol_K": 767, "strongest_harmonic_infrared_bands_[cm⁻¹,km/mol]": [[573, 379], [801, 161], [976, 1482], [1204, 665], [3136, 325]], "atoms_Å": "Mo 0.000 0.000 0.000; O -0.924 1.069 -0.881; C -1.603 2.083 2.262; C -1.253 0.691 2.765; C -0.109 0.731 3.766; C -2.477 0.039 3.393; O -0.857 -0.138 1.676; H -1.949 2.707 3.088; H -0.734 2.559 1.809; H -2.395 2.030 1.513; H 0.114 -0.278 4.118; H -0.378 1.348 4.625; H 0.785 1.143 3.301; H -3.293 -0.026 2.671; H -2.238 -0.968 3.738; H -2.820 0.624 4.248; C 0.459 -0.763 -3.352; C 1.612 -1.107 -2.423; C 2.914 -0.545 -2.975; C 1.734 -2.609 -2.218; O 1.410 -0.504 -1.148; H 0.360 0.320 -3.452; H 0.632 -1.186 -4.343; H -0.479 -1.159 -2.965; H 2.849 0.537 -3.093; H 3.744 -0.773 -2.304; H 3.131 -0.984 -3.951; H 1.902 -3.110 -3.173; H 2.574 -2.828 -1.557; H 0.825 -3.003 -1.767; C -3.143 -1.404 -0.411; C -1.988 -2.383 -0.272; C -2.026 -3.401 -1.402; C -2.015 -3.090 1.074; O -0.746 -1.693 -0.379; H -4.095 -1.936 -0.372; H -3.125 -0.669 0.394; H -3.082 -0.874 -1.362; H -1.190 -4.096 -1.320; H -2.954 -3.974 -1.362; H -1.972 -2.905 -2.372; H -1.183 -3.793 1.143; H -2.949 -3.643 1.193; H -1.927 -2.367 1.882; C 1.957 2.771 -0.711; C 2.297 2.024 0.569; C 3.604 1.257 0.437; C 2.374 2.997 1.737; O 1.270 1.088 0.878; H 1.899 2.083 -1.554; H 0.995 3.277 -0.613; H 2.721 3.520 -0.926; H 3.530 0.520 -0.359; H 3.830 0.741 1.371; H 4.423 1.943 0.210; H 1.429 3.527 1.863; H 2.601 2.466 2.663; H 3.160 3.734 1.563"}}, {"species": "MoO(OtBu)3", "name": "tris(tert-butoxo)oxomolybdenum", "formula": "C12H27MoO4", "spin": "doublet", "⟨S²⟩_in_ωB97M-V": 0.753, "starts_relaxed": {"by the learned potential": 48, "by DFT, until clearly higher": 2}, "in_PBE0-D3(BJ)": {"bonds_to_the_centre": [{"ligand": "O", "count": 1, "distances_Å": {"Mo–O": 1.677}, "bond_order": 1.83, "relaxed_force_constant_N_per_m": 801, "ligand's_intrinsic_charge_e": -0.59}, {"ligand": "OtBu", "count": 1, "distances_Å": {"Mo–O": 1.893}, "bond_order": 0.85, "relaxed_force_constant_N_per_m": 359, "ligand's_intrinsic_charge_e": -0.37}, {"ligand": "OtBu", "count": 1, "distances_Å": {"Mo–O": 1.866}, "bond_order": 0.89, "relaxed_force_constant_N_per_m": 381, "ligand's_intrinsic_charge_e": -0.35}, {"ligand": "OtBu", "count": 1, "distances_Å": {"Mo–O": 1.879}, "bond_order": 0.9, "relaxed_force_constant_N_per_m": 378, "ligand's_intrinsic_charge_e": -0.35}], "angles_degrees": {"O–Mo–O": [99, 108, 109, 111, 118]}, "centre's_charge_e": {"intrinsic": 1.67, "Bader": 2.48}, "centre's_intrinsic_spin_population": 0.88, "dipole_moment_D": 3.24, "highest_filled_level_eV": -5.34, "orbital_gap_eV": 3.88, "zero_point_energy_kJ_per_mol": 998.5, "entropy_at_298_K_J_per_mol_K": 667, "strongest_harmonic_infrared_bands_[cm⁻¹,km/mol]": [[960, 568], [978, 366], [1204, 332], [3134, 160], [3139, 148]], "atoms_Å": "Mo 0.000 0.000 0.000; O 0.600 -1.290 0.889; C -2.160 0.548 2.306; C -2.780 -0.115 1.083; C -4.051 0.606 0.670; C -3.047 -1.588 1.351; O -1.893 -0.028 -0.035; H -1.247 0.030 2.614; H -1.918 1.593 2.099; H -2.851 0.518 3.149; H -4.800 0.556 1.463; H -4.466 0.149 -0.230; H -3.841 1.656 0.457; H -3.486 -2.057 0.469; H -3.736 -1.712 2.188; H -2.115 -2.103 1.590; C 1.649 3.089 -1.227; C 0.555 3.007 -0.175; C -0.816 3.206 -0.801; C 0.790 4.005 0.945; O 0.631 1.706 0.419; H 2.626 2.926 -0.769; H 1.648 4.070 -1.705; H 1.495 2.327 -1.993; H -1.601 3.095 -0.052; H -0.993 2.478 -1.596; H -0.893 4.205 -1.235; H 0.771 5.026 0.559; H 1.758 3.826 1.413; H 0.015 3.910 1.707; C -0.925 -2.283 -2.393; C -0.378 -0.951 -2.882; C -1.501 -0.031 -3.334; C 0.631 -1.162 -3.998; O 0.344 -0.317 -1.820; H -0.116 -2.905 -2.007; H -1.414 -2.817 -3.210; H -1.656 -2.128 -1.599; H -2.194 0.153 -2.511; H -2.055 -0.480 -4.161; H -1.093 0.923 -3.675; H 1.445 -1.802 -3.656; H 0.157 -1.631 -4.862; H 1.054 -0.205 -4.311"}}, {"species": "OtBu", "name": "tert-butoxyl radical", "formula": "C4H9O", "smiles": "CC(C)(C)[O]", "spin": "doublet", "⟨S²⟩_in_ωB97M-V": 0.754}], "run_times": ["search over shapes, conformers and spins, with the learned potential OrbMol-v2, 3 runs (14 to 58 atoms): 17 to 1,248 s each on 4 vCPUs (AMD EPYC, Intel Xeon).", "PBE0-D3(BJ) relaxations and vibrations, in the DFT code (58 atoms): 1,156 s on 32 vCPUs (AMD EPYC).", "single points in four functionals, with PBE0's charges and bond orders, in the DFT code (58 atoms): 501 s on 32 vCPUs (AMD EPYC).", "PBE0-D3(BJ) relaxations and vibrations, in the DFT code (44 atoms): 5,425 s on 16 vCPUs (AMD EPYC).", "single points in four functionals, with PBE0's charges and bond orders, in the DFT code (44 atoms): 576 s on 16 vCPUs (AMD EPYC).", "PBE0-D3(BJ) relaxations and vibrations, in the DFT code (14 atoms): 50 s on 4 vCPUs (AMD EPYC).", "single points in four functionals, with PBE0's charges and bond orders, in the DFT code (14 atoms): 85 s on 4 vCPUs (AMD EPYC).", "PBE0 single points without and with spin–orbit coupling, in the DFT code, 2 runs (44 to 58 atoms): 87 to 571 s each on 16 vCPUs (AMD EPYC).", "PBE0 single points without and with spin–orbit coupling, in the DFT code (14 atoms): 50 s on 4 vCPUs (AMD EPYC).", "PBE0-D3(BJ) single points of the two unrelaxed fragments, in the DFT code (44 atoms): 75 s on 16 vCPUs (Intel Xeon)."]}